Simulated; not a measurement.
{"formula": "VRhPdAu", "space_group": "P4mm", "property": "altermagnetism and spin splitting", "method": {"name": "r²SCAN", "program": "dft", "known_error": "Its classing of a given order agreed with a second analysis for all 137 antiferromagnets in our tests, so it is as sure as the calculated order and structure."}, "notes": ["The values leave out spin–orbit coupling.", "The remaining notes are on the crystal's structure and ground state.", "r²SCAN can give a metal moments that are too large, or that the real one lacks, and can choose the wrong order."], "caution": "The crystal's structure or ground state is in some doubt; see the notes after the results.", "structure": {"cell": {"a": 2.794, "c": 7.676}, "sites": [["V", "1a", 0, 0, 0], ["Rh", "1b", 0.5, 0.5, 0.2061], ["Pd", "1b", 0.5, 0.5, 0.7611], ["Au", "1a", 0, 0, 0.4851]], "relaxed_in": "r²SCAN", "starting_structure": "a calculated one from the Alexandria database"}, "values": {"is_altermagnet": false, "largest_spin_moment_within_a_sphere_μB": 1.07}, "ground_state": {"method": "r²SCAN", "program": "dft", "energy_above_hull_meV_per_atom": 48, "magnetic_order": "antiferromagnetic", "kind_of_order_is_decided_in_this_method": false}, "notes_on_the_results": {"notes": ["In the calculated order, spins are parallel out to 6.25 Å, and opposed in all of the V–V pairs at 7.68 Å and in none at 7.90 Å. The real crystal's pattern can be another.", "It isn't an altermagnet, since a translation takes one spin's atoms to the other's, which makes the two spins' bands the same at every k-point. None of the orders that were searched is one.", "The remaining notes are on the crystal's structure and ground state.", "The magnetic order is undecided, since the lowest states are too close to rank with confidence."]}}